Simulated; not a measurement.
{"formula": "C3H9F6N3O2V2", "space_group": "P222_1", "property": "altermagnetism and spin splitting", "method": {"name": "r²SCAN+U+rVV10 (U = 1 eV on V)", "program": "dft", "known_error": "Its classing of a given order agreed with a second analysis for all 137 antiferromagnets in our tests, so it is as sure as the calculated order and structure."}, "notes": ["The remaining notes are on the crystal's structure and ground state.", "r²SCAN+U+rVV10 can choose the wrong magnetic order, or give one to a crystal that really has none.", "A U can give moments to a compound with one d electron that really has none, as it does the metal SrVO₃, and VO₂, whose ions really pair."], "structure": {"cell": {"a": 3.84, "b": 6.513, "c": 19.643}, "sites": [["V", "4e", 0.4289, 0.4347, 0.0821], ["C", "2c", 0, 0.1993, 0.25], ["C", "4e", 0.1011, 0.1239, 0.7216], ["O", "4e", 0.4337, 0.4825, 0.8417], ["N", "2a", 0.939, 0, 0], ["N", "4e", 0.1598, 0.0782, 0.2948], ["H", "2c", 0, 0.3645, 0.25], ["H", "4e", 0.096, 0.0424, 0.04], ["H", "4e", 0.2133, 0.2481, 0.6927], ["H", "4e", 0.2162, 0.1218, 0.5132], ["H", "4e", 0.3097, 0.1242, 0.3353], ["F", "4e", 0.0701, 0.4121, 0.4331], ["F", "4e", 0.4286, 0.144, 0.096], ["F", "4e", 0.435, 0.3219, 0.9744]], "relaxed_in": "r²SCAN+U+rVV10 (U = 1 eV on V)", "starting_structure": "a measured one from the Crystallography Open Database"}, "values": {"is_altermagnet": false, "largest_spin_moment_within_a_sphere_μB": 0.73, "best_other_order_less_best_altermagnet_meV_per_magnetic_atom": -8.8}, "ground_state": {"method": "r²SCAN+U+rVV10", "program": "dft", "energy_above_hull_meV_per_atom": 105, "magnetic_order": "antiferromagnetic"}, "notes_on_the_results": {"notes": ["In the calculated order, spins are parallel out to 3.34 Å, and opposed in all of the V–V pairs at 3.84 Å and in all at 5.09 Å. The real crystal's pattern can be another.", "It isn't an altermagnet, since a translation takes one spin's atoms to the other's, which makes the two spins' bands the same at every k-point. Of the orders that were searched, the best altermagnet lies 8.8 meV per V higher. That compares the best order of each sort on the structure and k-points of the search's rougher runs, and so leaves out what each gains by relaxing."]}}